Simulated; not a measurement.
{"formula": "WPt9Cu2", "space_group": "P4/mmm", "property": "relaxed structure and formation energy", "method": {"name": "r²SCAN", "program": "our DFT code", "known_error": "On alloys and other crystals with few anions or none in our tests, it missed measured formation enthalpies by 0.05 eV per atom and volumes by 1.5% on average. Its competing phases and elements may have used any of our builds. Put on one zero, their energies agreed within 0.13 meV per atom in nine of ten, but about one magnetic run in fifty ended in another state."}, "notes": ["A learned potential took the relaxation's first steps, and DFT finished it. No distortion of lower symmetry was looked for, except any that an order of spins or orbitals brings, so the crystal may be unstable against one.", "The values with spin–orbit coupling rest on a further run, with no atom moved. All the others leave it out. In our tests on six compounds, our DFT code and VASP differed by 0.01 eV per atom on average in the coupling's effect on the formation energy.", "The hull is built from a list of measured and predicted phases of these elements, in the same method. Most of those were relaxed by a learned potential and then loosely by DFT, which in a few left the potential's cell as it was.", "In our tests the cohesive energies of 22 transition metals missed by 0.4 eV per atom on average, and a compound carries its elements' errors in proportion.", "The states at the Fermi level are averaged over about 0.1 eV.", "A label such as Pt1 counts that element's sites, in the structure's order.", "The formation energy is relative to bcc W, fcc Pt and fcc Cu.", "Our list of phases has no other structure of this formula, so none was compared."], "structure": {"cell": {"a": 3.897, "c": 11.619}, "sites": [["W", "1a", 0, 0, 0], ["Pt", "1c", 0.5, 0.5, 0], ["Pt", "2e", 0, 0.5, 0.5], ["Pt", "2h", 0.5, 0.5, 0.3341], ["Pt", "4i", 0, 0.5, 0.1661], ["Cu", "2g", 0, 0, 0.338]], "relaxed_in": "r²SCAN", "before_relaxation": {"source": "a calculated one from the Alexandria database", "space_group": "P4/mmm", "cell": {"a": 3.931, "c": 11.756}, "sites": [["W", "1a", 0, 0, 0], ["Pt", "1c", 0.5, 0.5, 0], ["Pt", "2e", 0, 0.5, 0.5], ["Pt", "2h", 0.5, 0.5, 0.3335], ["Pt", "4i", 0, 0.5, 0.1655], ["Cu", "2g", 0, 0, 0.3379]]}}, "values": {"formation_energy_eV_per_atom": -0.189, "energy_above_hull_meV_per_atom": 40, "cohesive_energy_eV_per_atom": 5.76, "band_gap_eV": 0.0, "states_at_fermi_level_per_eV_per_atom": 0.94, "unenhanced_sommerfeld_coefficient_mJ_per_K2_per_mol_of_atoms": 2.22, "density_g_per_cm3": 19.45, "volume_Å3_per_atom": 14.7, "magnetic_order": "none", "formation_energy_with_spin_orbit_eV_per_atom": -0.172, "band_gap_with_spin_orbit_eV": 0.0, "states_at_fermi_level_with_spin_orbit_per_eV_per_atom": 0.91, "dimensions_of_bonding": 3, "is_polar": false, "nearest_neighbours_Å": {"Pt–Cu": 2.71, "Pt–Pt": 2.74, "W–Pt": 2.74}, "neighbours": {"W": "12 Pt (8 at 2.74 and 4 at 2.76 Å) [cuboctahedron]", "Pt1": "8 Pt at 2.74 Å and 4 W at 2.76 Å [cuboctahedron]", "Pt2": "4 Cu at 2.71 Å and 8 Pt (4 at 2.74 and 4 at 2.76 Å) [cuboctahedron]", "Pt3": "8 Pt (4 at 2.74 and 4 at 2.76 Å) and 4 Cu at 2.76 Å [cuboctahedron]", "Pt4": "2 W at 2.74 Å, 8 Pt (2 at 2.74 and 6 at 2.76 Å) and 2 Cu at 2.79 Å [cuboctahedron]", "Cu": "12 Pt (4 at 2.71, 4 at 2.76 and 4 at 2.79 Å) [cuboctahedron]"}, "shortest_distances_of_other_pairs_Å": {"Cu–Cu": 3.76, "W–W": 3.9, "W–Cu": 3.93}, "lowest_mixture_of_other_formulas": [{"formula": "WPt6Cu", "space_group": "P4/mmm", "share_of_atoms": 0.667, "formation_energy_eV_per_atom": -0.273, "structure_is_by_analogy": true}, {"formula": "Pt3Cu", "space_group": "Cmmm", "share_of_atoms": 0.333, "formation_energy_eV_per_atom": -0.141, "structure_is_from": "Alexandria"}], "energy_above_that_mixture_meV_per_atom": 40}, "notes_on_the_results": {"notes": ["No lower state came from starting with parallel or opposed spins. The first, coarse run had moments, which died in the relaxation."]}, "run_times": {"relaxation_and_ground_state": ["The learned potential PET-MAD, first guess at the structure, which DFT may not use (12 atoms): 11 s on 4 vCPUs (Intel Xeon).", "Our DFT code, r²SCAN single point, 16 runs (12 atoms): from 7 s (200 k-points, light settings) to 25 s (243 k-points, spin-polarised, light settings) on 4 vCPUs (AMD EPYC), summing to 5.0 min.", "Our DFT code, r²SCAN single point, 6 runs (spin-polarised, light settings): from 7 s (12 atoms, 243 k-points) to 27 s (24 atoms, 98 k-points) on 16 vCPUs, summing to 93 s.", "Our DFT code, r²SCAN relaxation, 2 runs (12 atoms, 200 k-points, spin-polarised, 5 steps): 13 to 14 s each on 16 vCPUs (AMD EPYC).", "Our DFT code, r²SCAN single point with band energies (12 atoms, 256 k-points, bands at 126 k-points): 13 s on 16 vCPUs (AMD EPYC).", "Our DFT code, r²SCAN single point with density of states (12 atoms, 128 k-points, 1,024-point k-mesh for the density of states): 19 s on 4 vCPUs (AMD EPYC).", "Our DFT code, r²SCAN+SOC single point with density of states (12 atoms, 128 k-points, 1,024-point k-mesh for the density of states): 28 s on 16 vCPUs (AMD EPYC).", "Together these used 65 vCPU-minutes."]}}